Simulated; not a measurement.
{"formula": "MnBr2Cl2", "space_group": "C2/c", "property": "effective masses", "method": {"name": "r²SCAN+U+rVV10 without spin–orbit coupling or phonons, as the bare bands' conductivity masses, averaged over each edge's carriers at 300 K", "program": "The DFT code and BoltzTraP2 26.3.1", "known_error": "We have no test on magnets, whose masses depend strongly on the functional and the U."}, "notes": ["A carrier's mass is the harmonic mean over directions.", "The distance to the next band is the least at one k-point, among the states within 0.1 eV of the edge.", "The moments are held in their order, which a real crystal may have lost at 300 K. Another order, even of nearly the same energy, can halve or double a heavy mass.", "Values are capped at 50 mₑ. A heavier mass is only rough, and the interpolation's noise can make it far too light.", "These masses can depend strongly on the U, and with the same U two codes differed by a quarter in one of our tests. Real carriers in such a crystal may hop as small polarons, which are left out.", "Coordinates of k are in the reciprocal axes of the conventional cell.", "The remaining notes are on the crystal's structure and ground state.", "In our tests on five chlorides and bromides, the gap in r²SCAN with a U was up to 1.5 eV too narrow.", "r²SCAN+U+rVV10 can choose the wrong magnetic order, or give one to a crystal that really has none."], "caution": "Some of these results are doubtful; see the notes after them.", "structure": {"cell": {"a": 10.293, "b": 8.936, "c": 6.47, "beta": 102.29}, "sites": [["Mn", "4e", 0, 0.0839, 0.25], ["Br", "8f", 0.1264, 0.3085, 0.3903], ["Cl", "8f", 0.1366, 0.0861, 0.9479]], "relaxed_in": "r²SCAN+U+rVV10 (U = 1.7 eV on Mn)", "starting_structure": "a calculated one, made by putting other elements into a structure from the Materials Project or the Crystallography Open Database and relaxing it with the learned potential PET-OMat"}, "values": {"electron_mass_mₑ": 0.58, "electron_masses_by_direction_mₑ": {"along [101]": 0.2, "across that direction": "over 50"}, "electron_density_of_states_mass_mₑ": 6.2, "effective_density_of_conduction_states_at_300_K_per_cm3": 3.9e+20, "conduction_bottom_at": "zone-boundary point k = (1, 0, −0.5)", "distance_to_the_next_conduction_band_of_its_spin_eV": 0.29, "hole_mass_mₑ": 0.12, "hole_masses_by_direction_mₑ": {"along [101]": 0.04, "along b": 9.8, "at 23° from c": 27}, "hole_density_of_states_mass_mₑ": 1.8, "effective_density_of_valence_states_at_300_K_per_cm3": 6.1e+19, "valence_top_at": "zone-boundary point k = (0, 0, 0.5)", "distance_to_the_next_valence_band_of_its_spin_eV": 0.65}, "ground_state": {"method": "r²SCAN+U+rVV10", "program": "dft", "energy_above_hull_meV_per_atom": 152, "magnetic_order": "antiferromagnetic"}, "notes_on_the_results": {"notes": ["Electrons, whose edge lies at the zone-boundary point k = (1, 0, −0.5): 0.20 mₑ along [101] and over 51 across that direction, with a harmonic mean of 0.58. Their density-of-states mass, with all bands and valleys, is 6.25 mₑ. At the edge's own wavevector, the next band of its spin lies 0.32 eV higher. Among the states within 0.1 eV of the edge, that vertical distance falls to about 0.29 eV.", "The gap of these bands, 0.30 eV, is well under HSE06's, 0.96, but HSE06 can overstate the gaps of such compounds, so either may be the nearer.", "The real crystal may be a metal, without these band edges.", "The interpolation failed our checks on a uniform k-mesh of 196 points, so these masses are from one of 540, with any finer points near the band edges.", "The remaining notes are on the crystal's structure and ground state.", "The crystal's relaxation moved far from the starting structure.", "The crystal's strongest bonds, judged by their lengths, formed chains before its relaxation, and now form a three-dimensional network."]}, "run_times": {"this_property": ["r²SCAN+U+rVV10 single point with band energies, 14 runs (10 atoms, 147 k-points, spin-polarised): from 28 s (bands at 152 k-points) to 93 s (bands at 320 k-points) on 16 vCPUs, summing to 14 min.", "BoltzTraP2, band interpolation and Boltzmann transport (10 atoms, 6 bands, 715 irreducible k-points): 22 s on 4 vCPUs (AMD EPYC).", "BoltzTraP2, band interpolation and Boltzmann transport (10 atoms, 6 bands, 2,144 irreducible k-points): 2.3 min on 32 vCPUs (AMD EPYC).", "Together these used 5.0 vCPU-hours."]}}